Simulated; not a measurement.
{"formula": "Ag4Se", "space_group": "I4/m", "property": "electric field gradients and quadrupole couplings", "method": {"name": "r²SCAN", "program": "dft", "known_error": "In our tests on 74 crystals, 83 quadrupole couplings of various elements lay typically 10% from the measured ones, and within 25% four times in five, though small ones can be far off."}, "notes": ["The gradients are for atoms at rest. Vzz is the tensor's principal value of largest size."], "caution": "Some of these results are doubtful; see the notes after them.", "structure": {"cell": {"a": 6.741, "c": 4.032}, "sites": [["Ag", "8h", 0.1935, 0.4051, 0], ["Se", "2a", 0, 0, 0]], "relaxed_in": "r²SCAN", "starting_structure": "a calculated one from the Alexandria database"}, "values": {"sites": {"Ag": {"Vzz_1e21_V_per_m2": 2.54, "asymmetry": 0.45, "Vzz_axis": "at right angles to c"}, "Se": {"Vzz_1e21_V_per_m2": -11.1, "asymmetry": 0.0}}}, "ground_state": {"method": "r²SCAN", "program": "dft", "energy_above_hull_meV_per_atom": 77, "magnetic_order": "none"}, "notes_on_the_results": {"notes": ["By Löwdin's projections, Ag's d orbitals hold 9.89 electrons, and dxy + dx²−y² − (dxz + dyz)/2 − dz² is 0.00, with z along the axis of Vzz. These counts move charge from anions to cations, so they compare only between sites with like neighbours, and to about 0.03 electron. A positive imbalance makes Vzz more positive, but uneven p orbitals, which aren't counted, often outweigh it.", "At Se, a coarser mesh of k-points may change the gradient by up to a quarter, or by 0.04 × 10²¹ V/m² where it is small."]}, "run_times": {"this_property": ["r²SCAN single point with electric field gradients (5 atoms, 4,320 k-points): 10 s on 16 vCPUs (AMD EPYC).", "r²SCAN single point with electric field gradients (5 atoms, 2,048 k-points): 18 s on 4 vCPUs (Intel Xeon).", "r²SCAN single point (5 atoms, 1,215 k-points): 25 s on 4 vCPUs (Intel Xeon).", "Together these used 5.5 vCPU-minutes."]}}